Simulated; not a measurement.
{"material": "C2 Ni₅Ge₃(100) on Fm-3m NdSb(100)", "family": "joints between two conductors", "design": {"substrate": "NdSb", "film": "Ni5Ge3", "fit": 1}, "method": "One abrupt interface between two stoichiometric slabs in vacuum, at 0 K, with the film strained to the substrate. Indices are on the axes of each space group's standard setting. Each crystal was relaxed beforehand in r²SCAN+rVV10 in VASP. The learned potential PET-MAD ranked its faces and endings, and with D3 chose the arrangement, and but for magnetic metals and some other magnets set the film's thinning and inner displacements and each slab's far face, which DFT holds as they are. r²SCAN+rVV10 in our DFT code (PAW, 480 eV, dipole correction) relaxed up to 6 Å on each side of the interface, and the same atoms of each slab alone, for up to three pairs of endings. The values are those of the pair with the highest work of separation less the cost of its two cuts, which is the potential's less what the bare slabs gain in DFT.", "check_against_measurements": {"summary": "The works were compared with published values for 30 pairs. The 6 pairs of solid elements, whose values rest on estimated surface energies, were 0.27 J/m² off (root mean square), but the 24 of a metal on a carbide, nitride or boride, mostly measured as liquid drops and then raised by 28% (the median by which the solid metals' calculated surface energies exceed their liquids' measured surface tensions), were 1.3 J/m² too high on average, and their differences hardly beat predicting none (1.15 against 1.26 J/m²). The work functions of 41 faces, nearly all of elements, were 0.31 eV off, and 0.11 eV too low on average. Works between other compounds, and the distance, are unchecked. About a fifth of the library was added after this comparison: most of its magnets, ordered alloys and semimetals, every crystal of over 24 atoms, and those with Pr, Nd or a noble gas.", "properties": {"work of separation": {"bar": "missed, with an error in a change of 1.18 J/m², against a bar of 0.45 and 1.44 for predicting no change", "least_change_taken_as_resolved": "1.45 J/m²"}, "contact potential": {"bar": "missed, with an error in a change of 0.41 eV, against a bar of 0.30 and 0.82 for predicting no change", "least_change_taken_as_resolved": "0.45 eV"}}}, "warnings": ["The 4f electrons of Nd are held in the core, as for a trivalent atom, by pslibrary's PAW files with an added f projector that was set by agreement with VASP.", "Nothing tests how far the two crystals would react in time, or whether this interface could be grown. Other faces, endings or oxygen contents can give very different values."], "caution": "Some of these results are doubtful; see the notes after them.", "substrate": {"formula": "NdSb", "space_group": "Fm-3m", "lattice_lengths_A": [6.386, 6.386, 6.386], "face": "(100)", "cells_in_the_ending": 1, "outer_planes_before_relaxing": "NdSb, NdSb at 3.2 Å", "on_the_relaxed_bare_face": "each element's outermost atom lies at a depth of 0.0 Å for Sb and 0.2 Å for Nd", "bare_work_function_eV": 3.98}, "film": {"formula": "Ni5Ge3", "space_group": "C2", "lattice_lengths_A": [10.693, 6.659, 6.286], "face": "(100)", "cells_in_the_ending": 1, "outer_planes_before_relaxing": "Ni₂, Ni₂Ge₂ at 0.8 Å, Ni₂ at 1.6 Å, Ni₂Ge₂ at 2.4 Å", "on_the_relaxed_bare_face": "each element's outermost atom lies at a depth of 0.0 Å for Ni and 0.3 Å for Ge", "note": "The lattice lengths are the unstrained crystal's, and the bare levels the strained film's.", "bare_work_function_eV": 4.83}, "fit": "1 cell of Ni₅Ge₃(100) on 2 of NdSb(100), with [010] along [001], in 40.8 Å² and 64 atoms; the film is strained by +1.6% and −4.1% in the plane and +1.3% along its normal", "values": {"work_of_separation_J_per_m2": 2.25, "shortest_distance_across_A": 2.45, "contact_potential_eV": 0.85}, "standard_errors": {}, "definitions": {"work_of_separation_J_per_m2": "The energy to part the interface into two relaxed slabs, with the film still strained.", "shortest_distance_across_A": "The shortest distance between an atom of the substrate and one of the film.", "contact_potential_eV": "The film's work function less the substrate's, on the bare faces that join."}, "search": ["the learned potential PET-MAD, with D3's dispersion, relaxed 30 placings of 3 pairs of endings, and has a work of separation of 2.34 J/m² for this one", "NdSb ends, before relaxing and in one cell of its face, in NdSb, NdSb at 3.2 Å", "Ni₅Ge₃ ends, before relaxing and in one cell of its face, in Ni₂, Ni₂Ge₂ at 0.8 Å, Ni₂ at 1.6 Å, Ni₂Ge₂ at 2.4 Å", "Ni₅Ge₃ is chiral, and the search may have laid it in either hand", "the potential has no spin, and was given La in place of Nd"], "other_endings": ["in the same DFT with Ni₅Ge₃ ending in Ge, Ni₂ at 0.7 Å, Ni₂Ge₂ at 1.5 Å, Ni₂ at 2.3 Å (the cut goes through a plane of Ge₂, and leaves it partly filled, with Ge), which ranks 0.45 J/m² behind: contact potential +0.90 eV and work of separation 1.74 J/m², with a bare work function of 4.88 eV for Ni₅Ge₃ and Ni–Sb nearest across (its joined cell's furthest atom, of Nd, moved 0.49 Å)", "in the same DFT with Ni₅Ge₃ ending in Ge₂, Ni₂ at 0.7 Å, Ni₂Ge₂ at 1.5 Å, Ni₂ at 2.3 Å, which ranks 0.59 J/m² behind: contact potential +0.92 eV and work of separation 1.64 J/m², with a bare work function of 4.90 eV for Ni₅Ge₃ and Ni–Sb nearest across (its joined cell's furthest atom, of Ge, moved 0.37 Å)"], "bonding": "shortest distance across 2.45 Å (Ni–Sb, the film's atom first); contacts within 1.17 times their covalent radii and 0.7 Å of both atoms' shortest: Ni–Sb 9.8 per nm² at 2.45–2.91 Å, Ni–Nd 19.6 per nm² at 2.97–3.45 Å, Ge–Nd 9.8 per nm² at 3.39–3.40 Å", "structure": {"cell_A": [[4.516, 4.516, 0.0], [-4.516, 4.516, 0.0], [0.0, 0.0, 38.4]], "symbols": "Nd Sb Nd Sb Nd Sb Nd Sb Nd Sb Nd Sb Nd Sb Nd Sb Ge Ge Ni Ni Ge Ge Ni Ni Ni Ni Ni Ni Ge Ge Ni Ni Ge Ge Ni Ni Ge Ge Ni Ni Ni Ni Ni Ni Ge Ge Ni Ni Ge Ge Ni Ni Ge Ge Ni Ni Ni Ni Ni Ni Ge Ge Ni Ni", "substrate_atoms": 16, "positions_from_the_learned_potential_A": [[2.26, 2.28, 7.05], [-0.0, 0.02, 6.89], [-0.0, 0.01, 10.21], [2.25, 2.27, 10.22], [-2.24, 6.78, 13.46], [-4.5, 4.53, 13.49], [0.05, 0.09, 16.84], [-2.13, 6.88, 16.62], [-2.26, 2.28, 7.05], [-0.0, 4.53, 6.89], [-0.0, 4.53, 10.21], [-2.26, 2.27, 10.22], [2.25, 6.77, 13.46], [-0.01, 4.51, 13.49], [-0.08, 4.47, 16.85], [2.16, 6.66, 16.62], [-0.01, 3.17, 31.51], [-3.16, 4.52, 31.51], [-0.94, 5.27, 30.94], [-0.75, 0.94, 30.95], [1.37, 5.66, 30.67], [-1.15, 7.67, 30.64], [-1.92, 3.02, 30.12], [1.49, 1.92, 30.14], [0.33, 3.97, 29.16], [-3.97, 4.2, 29.16], [2.65, 4.67, 28.83], [-0.11, 6.38, 28.83], [-0.3, 1.85, 28.53], [-1.84, 4.83, 28.53], [1.94, 2.52, 27.75], [-2.5, 2.61, 27.73], [-0.21, 7.9, 27.04], [1.14, 4.73, 27.04], [-1.03, 1.08, 26.41], [-1.06, 5.58, 26.39], [1.14, 1.7, 25.7], [-1.68, 3.39, 25.69], [2.61, 3.41, 25.46], [1.14, 6.42, 25.45], [-4.2, 4.2, 24.77], [0.31, 4.22, 24.74], [-2.0, 5.03, 24.05], [-0.49, 1.98, 24.06], [-0.51, 6.72, 23.81], [2.32, 5.03, 23.79], [1.67, 7.27, 23.18], [1.77, 2.86, 23.18], [-0.42, 3.76, 22.49], [-3.76, 4.94, 22.49], [-1.28, 5.96, 21.7], [3.08, 5.8, 21.69], [0.87, 6.46, 20.85], [2.58, 3.65, 20.85], [-2.24, 3.72, 21.09], [0.81, 2.24, 21.09], [-0.07, 4.45, 20.05], [0.08, 0.09, 20.04], [2.13, 5.2, 19.12], [-0.68, 6.91, 19.12], [-0.73, 2.27, 19.33], [-2.25, 5.26, 19.33], [1.41, 2.88, 18.81], [-2.87, 3.11, 18.81]], "relaxed_positions_A": [[2.26, 2.28, 7.05], [-0.0, 0.02, 6.89], [-0.0, 0.01, 10.21], [2.25, 2.27, 10.22], [-2.25, 6.79, 13.38], [-4.51, 4.53, 13.44], [0.06, 0.1, 16.72], [-2.13, 6.87, 16.53], [-2.26, 2.28, 7.05], [-0.0, 4.53, 6.89], [-0.0, 4.53, 10.21], [-2.26, 2.27, 10.22], [2.25, 6.78, 13.38], [-0.01, 4.51, 13.44], [-0.09, 4.47, 16.72], [2.17, 6.66, 16.53], [0.01, 3.15, 31.44], [-3.14, 4.5, 31.44], [-0.92, 5.26, 30.87], [-0.74, 0.92, 30.88], [1.39, 5.64, 30.6], [-1.13, 7.65, 30.57], [-1.91, 3.01, 30.05], [1.51, 1.91, 30.06], [0.35, 3.95, 29.09], [-3.95, 4.18, 29.08], [2.67, 4.65, 28.76], [-0.09, 6.36, 28.75], [-0.28, 1.84, 28.46], [-1.82, 4.82, 28.46], [1.96, 2.51, 27.68], [-2.49, 2.59, 27.66], [-0.19, 7.88, 26.97], [1.15, 4.72, 26.97], [-1.02, 1.07, 26.33], [-1.05, 5.56, 26.32], [1.16, 1.68, 25.63], [-1.66, 3.38, 25.62], [2.62, 3.39, 25.39], [1.16, 6.41, 25.38], [-4.18, 4.19, 24.7], [0.32, 4.2, 24.67], [-1.98, 5.02, 23.98], [-0.47, 1.97, 23.98], [-0.5, 6.7, 23.76], [2.33, 5.03, 23.74], [1.65, 7.26, 23.1], [1.78, 2.87, 23.1], [-0.43, 3.74, 22.39], [-3.74, 4.95, 22.39], [-1.28, 5.94, 21.65], [3.1, 5.81, 21.64], [0.88, 6.42, 20.77], [2.62, 3.65, 20.77], [-2.27, 3.72, 21.0], [0.81, 2.27, 21.0], [-0.13, 4.45, 19.93], [0.07, 0.14, 19.93], [2.1, 5.19, 19.05], [-0.67, 6.94, 19.05], [-0.74, 2.26, 19.22], [-2.25, 5.26, 19.22], [1.41, 2.87, 18.72], [-2.86, 3.12, 18.72]], "largest_force_eV_per_A": 0.02}, "notes_on_the_results": {"warnings": ["NdSb has few states at its Fermi level, which its faces, strain or doping can therefore move, and it's calculated without spin–orbit coupling."]}, "run_times": ["structure search with the learned potential PET-MAD and D3 (64 atoms): 253 s on 16 vCPUs (Intel Xeon).", "r²SCAN+rVV10 relaxation of a slab in our DFT code, 7 runs (16 to 64 atoms): 27 to 515 s each on 16 vCPUs (AMD EPYC, Intel Xeon).", "r²SCAN+rVV10 single point of a slab in our DFT code, 3 runs (64 atoms): 196 to 249 s each on 60 vCPUs (AMD EPYC, Intel Xeon).", "r²SCAN+rVV10 single point of a slab in our DFT code, 4 runs (16 to 48 atoms): 31 to 288 s each on 16 vCPUs (AMD EPYC)."]}